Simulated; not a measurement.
{"formula": "CrRhIr3", "space_group": "Cm", "property": "orbital make-up of the electronic states", "method": {"name": "r²SCAN, with Löwdin's projections of the states", "program": "our DFT code", "known_error": "In our tests on 61 crystals, our DFT code and VASP agreed within 0.05 eV on a centre and 1 point on a share nine times in ten, but another choice of orbitals often changes a share by 10 to 60% of itself, and typically moves a centre by 0.1 eV, or by 0.3 for an early metal's d and 0.7 for a metal's p."}, "notes": ["Our DFT code projects the states on free atoms' orbitals, made orthogonal by Löwdin's method, and our own script averages over energy, so counts and shares are approximate.", "A shell's centre is the mean energy of the middle 80% of its filled states, over all its element's atoms, and its marks are the means around their 10% and 90% points. Its count includes its share of the bonds, so a formally empty shell has one too.", "Energies are from the Fermi level, and states are counted down to −12 eV, or −17 for Cr 3d. A shell may have gaps between its marks, so its centre is a mean and needn't be a level. Weight in a distant band can pull a mark far out, and the centre too.", "Densities of states are of both spins, and are converged to about 5%, except beside narrow peaks and in dips. Those at the Fermi level are averaged over about 0.1 eV, so beside a steep edge they take in its tail.", "The rest of the states lies in shells that aren't named, such as most elements' outer s, or in no orbital, as between the atoms. Most metals' empty p shells aren't projected on, so their neighbours' counts and shares take in part of that weight.", "These states are calculated without spin–orbit coupling, which would split Ir 5d.", "The remaining notes are on the crystal's structure and ground state.", "r²SCAN puts the magnetic metals Cr, Fe and Co too low in energy beside many of their compounds, so one that has been made can seem unstable, most of all where that element is among its competing phases.", "r²SCAN can give a metal moments that are too large, or that the real one lacks, and can choose the wrong order."], "values": {"filled_shells": {"Cr 3d": {"electrons_per_atom": 4.9, "centre_eV": -2.27, "lower_mark_eV": -5.2, "upper_mark_eV": -0.5}, "Rh 4d": {"electrons_per_atom": 8.2, "centre_eV": -3.36, "lower_mark_eV": -6.1, "upper_mark_eV": -0.9}, "Ir 5d": {"electrons_per_atom": 7.8, "centre_eV": -3.68, "lower_mark_eV": -6.4, "upper_mark_eV": -0.9}}, "states_at_the_fermi_level_per_eV_per_atom": 0.83, "mean_states_per_eV_per_atom_in_ranges_from_the_fermi_level": {"−1.5 to 0 eV": 1.06, "−0.3 to 0 eV": 0.81, "0 to 0.3 eV": 0.77, "0 to 1.5 eV": 0.89}, "shares_at_the_fermi_level_percent": {"Ir 5d": 57, "Rh 4d": 19, "Cr 3d": 18, "the rest": 6}, "states_at_the_fermi_level_per_eV_per_atom_of_its_element": {"Cr 3d": 0.74, "Rh 4d": 0.77, "Ir 5d": 0.8}}, "structure": {"cell": {"a": 13.724, "b": 3.82, "c": 5.382, "beta": 100.99}, "sites": [["Cr", "2a", 0, 0, 0], ["Cr", "2a", 0.4006, 0, 0.6931], ["Rh", "2a", 0.5991, 0, 0.7985], ["Rh", "2a", 0.8006, 0, 0.3972], ["Ir", "2a", 0.1991, 0, 0.0969], ["Ir", "2a", 0.2029, 0, 0.5984], ["Ir", "2a", 0.4028, 0, 0.193], ["Ir", "2a", 0.6, 0, 0.2946], ["Ir", "2a", 0.8034, 0, 0.895], ["Ir", "2a", 1.0005, 0, 0.4994]], "relaxed_in": "r²SCAN", "starting_structure": "a calculated one from the Alexandria database"}, "ground_state": {"method": "r²SCAN", "program": "our DFT code", "energy_above_hull_meV_per_atom": 66, "magnetic_order": "ferrimagnetic"}, "notes_on_the_results": {"notes": ["Within 1.5 eV of the Fermi level the density of states, per eV and atom and averaged over about 0.1 eV, is highest (1.21) at the lower end of that range. Within 1.5 eV of the Fermi level it is lowest (0.47) at the upper end of that range."]}, "run_times": {"this_property": ["Our DFT code, r²SCAN single point with density of states (10 atoms, 700 k-points, 4,212-point k-mesh for the density of states, spin-polarised): 4.6 min on 16 vCPUs (AMD EPYC)."]}}